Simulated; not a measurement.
{"formula": "NiScF5", "space_group": "C2/c", "property": "magnetic ground state among collinear orders", "method": {"name": "r²SCAN+U (U = 2.4 eV on Ni)", "program": "dft", "known_error": "On oxides and halides with a U in our tests, it told rightly whether a magnet has a net moment or is an antiferromagnet in 158 of 184, missed measured ordered moments by 0.3 μB on average, and gave an order to 10 of 11 that really have none. Its competing phases and elements may have used any of our builds. Put on one zero, their energies agreed within 0.13 meV per atom in nine of ten, but about one magnetic run in fifty ended in another state."}, "notes": ["The moments are spins alone, and a site's is that within a sphere whose radius is about 0.4 of its atom's shortest bond.", "In our tests on five chlorides and bromides, the gap in r²SCAN with a U was up to 1.5 eV too narrow. We have tested no fluoride, whose gap may be several eV too narrow."], "caution": "Some of these results are doubtful; see the notes after them.", "values": {"magnetic_order": "antiferromagnetic", "kind_of_order_is_decided_in_this_method": true, "net_moment_μB_per_formula_unit": 0.0, "site_moments_μB": {"Ni": [1.75, -1.75]}, "list_of_orders": [{"order": "the ground state's order (spins opposed in all of the Ni–Ni pairs at 3.59 Å, none at 5.34 Å and all at 5.36 Å)", "energy_meV_per_magnetic_atom": -4.6}, {"order": "spins opposed in all of the Ni–Ni pairs at 3.59 Å, all at 5.34 Å and none at 5.36 Å", "energy_meV_per_magnetic_atom": -4.6}, {"order": "spins opposed in all of the Ni–Ni pairs at 3.59 Å, half at 5.34 Å and half at 5.36 Å", "energy_meV_per_magnetic_atom": -4.3}, {"order": "spins opposed in half of the Ni–Ni pairs at 3.59 Å, none at 5.34 Å and half at 5.36 Å", "energy_meV_per_magnetic_atom": -2.3}, {"order": "parallel spins", "energy_meV_per_magnetic_atom": 0}]}, "structure": {"cell": {"a": 8.583, "b": 6.365, "c": 7.179, "beta": 114.25}, "sites": [["Ni", "4a", 0, 0, 0], ["Sc", "4e", 0, 0.4524, 0.25], ["F", "4e", 0, 0.1243, 0.25], ["F", "8f", 0.0123, 0.3158, 0.9576], ["F", "8f", 0.2501, 0.4647, 0.3671]], "relaxed_in": "r²SCAN+U (U = 2.4 eV on Ni)", "starting_structure": "a calculated one from the Alexandria database"}, "ground_state": {"method": "r²SCAN+U", "program": "dft", "energy_above_hull_meV_per_atom": 44}, "notes_on_the_results": {"notes": ["By their coarse meshes of k-points, the list's energies can be several meV off.", "Spins are opposed in all of the Ni–Ni pairs at 3.59 Å. The spins form alternating (001) layers, 3.3 Å apart.", "This is the lowest state found from nine collinear starts. The list's distances and energies, per Ni, are from rougher runs with fewer k-points, on the structure relaxed from parallel spins. With the full k-points, and relaxed only where that promised a gain, this state lies 4.6 meV per Ni below parallel spins. Relaxing this order promised next to no gain, so its structure is the one to which the parallel start relaxed. The list leaves out further states, from −2.3 up."]}}